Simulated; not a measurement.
{"formula": "CrIr3", "space_group": "P6_3/mmc", "property": "optical response and colour of a metal", "method": {"name": "r²SCAN", "program": "dft", "known_error": "In our tests on 21 metals, its reflectance near 633 nm missed the measured one by 4 percentage points in the median, but by 19 to 28 in copper, TiN and AuAl₂, and in an earlier test by 38 in VN."}, "notes": ["The spectrum is that of independent particles, without local fields or spin–orbit coupling. The free electrons' damping isn't calculated, but taken as 0.1 eV. The transitions between bands are smeared by 0.1 eV, and their lifetimes, which would smooth peaks and dips, are left out.", "A reflectance is a flat surface's at normal incidence, and the colour is that of its mirror reflection in daylight. They and ε are means over polarisations. The film is free-standing and has that mean ε, and the sunlight is AM1.5G. The sphere is far smaller than the wavelength, and a value for a range is a mean over photon energy.", "These are the figures of the magnetic order that is given, and can change much with that order. The plasma energy and colour can be far off if the moments are false.", "The lowest plasmon is taken as the first energy at which ε₁ rises through zero with an ε₂ under 2, or under 5 if that zero is sharp.", "The remaining notes are on the crystal's structure and ground state.", "r²SCAN puts the magnetic metals Cr, Fe and Co too low in energy beside many of their compounds, so one that has been made can seem unstable, most of all where that element is among its competing phases.", "r²SCAN can give a metal moments that are too large, or that the real one lacks, and can choose the wrong order."], "structure": {"cell": {"a": 5.412, "c": 4.315}, "sites": [["Cr", "2c", "1/3", "2/3", 0.25], ["Ir", "6h", 0.8321, 0.6642, 0.25]], "relaxed_in": "r²SCAN", "starting_structure": "a calculated one from the Open Quantum Materials Database"}, "values": {"unscreened_plasma_energy_of_free_electrons_eV": 6.35, "least_unscreened_plasma_energy_over_polarisations_eV": 6.02, "polarisation_of_plasmon_and_onset": "along c", "lowest_plasmon_eV": null, "interband_onset_eV": null, "reflectance_percent": {"450 nm": 69, "550 nm": 65, "633 nm": 61, "650 nm": 60}, "permittivity_at_633_nm": {"ε1": 19, "ε2": 41}, "interband_ε2": {"0.5 eV": 55, "0.75 eV": 39, "1 eV": 29, "1.25 eV": 27, "1.5 eV": 29, "2 eV": 43, "3 eV": 32, "5 eV": 9.3}, "colour_CIELAB": {"L*": 84, "a*": -2, "b*": -3, "C*": 4}, "sunlight_absorbed_by_an_opaque_piece_percent": 35, "daylight_through_a_10_nm_film_percent": 7, "width_of_hyperbolic_range_eV": 0.0, "absorption_of_a_small_sphere_in_water_um2_per_um3": {"400 to 700 nm": 5.8, "700 to 1350 nm": 3.7}, "mean_interband_ε2_from_800_to_2500_nm": 34}, "ground_state": {"method": "r²SCAN", "program": "dft", "energy_above_hull_meV_per_atom": 41, "magnetic_order": "ferromagnetic"}, "notes_on_the_results": {"notes": ["The free electrons' plasma energy is 6.35 eV (6.0 across c and 7.0 along c). The plasmon is given for light polarised along c, where the crystal conducts best. That polarisation's ε₁ first rises through zero at 1.38 eV, but with an ε₂ of 33 that is too damped to count as a plasmon. That polarisation has no plasmon up to 24 eV.", "Up to 8 eV, the mean ε₂ of the transitions between bands has a local peak of 52 at 2.3 eV. For light polarised along c, the ε₂ of the transitions between bands is already over 1 at 0.3 eV, the lowest energy that is looked at, so no onset is given.", "The absorption of a small sphere of it in water has no strong, clear peak between 0.5 and 5 eV, but rises to 40 μm² per μm³ by 5 eV. The sphere's plasmon needs ε₁ near −3.5 and a small ε₂.", "From 1.13 eV to 1.37 eV, ε₁ is negative for one polarisation and positive for another, and that is the widest of several such stretches. But to count as hyperbolic it has to be larger in size than ε₂ in both, and no such range is 0.05 eV wide. Within that stretch it comes nearest at 1.24 eV, where ε is 6.3 + 27i across c and −7.9 + 34i along c.", "The remaining notes are on the crystal's structure and ground state.", "The crystal lies 41 meV per atom above another structure of this formula, one from the Materials Project in space group Pm-3m."]}, "run_times": {"this_property": ["r²SCAN single point with independent-particle optics (8 atoms, 972 k-points, 145 bands, k·p interpolation between the k-points, spin-polarised): 6.3 min on 4 vCPUs (Intel Xeon)."]}}